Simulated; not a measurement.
{"series": "The resistance that guests add to the Σ19 (331)[1-10] symmetric tilt boundary of Cu (fcc)", "what_changes": "the guest", "about": "These values are gathered from the members' own records, and the series may have further members that aren't given here. A pair of members is compared in the methods that have both. The methods disagree on it if two put it in opposite orders, each by more than any stated margin, and it's otherwise too close to tell if one is within that margin. Signs are counted likewise. A percentage is null where the mean size is within the margin. Agreement between methods doesn't show that they're right.", "quantities": [{"quantity": "the added specific resistance at 0.9 guests per nm², in fΩ m²", "methods_and_checks": [{"for": ["Ag", "Al", "B", "C", "Cl", "H", "Mg", "N", "Ni", "O", "P", "Ru", "S", "Si", "Ta", "Ti", "W", "Zn"], "about": "Landauer transmission from plane-wave DFT, in r²SCAN, PBEsol and LAK (the meta-GGA of Lebeda, Aschebrock and Kümmel), across one flat, ordered boundary that r²SCAN relaxed from potentials' proposals. The resistance leaves out the perfect crystals' ballistic one. We found no usable measurement of what a known amount of an impurity adds to a boundary's resistance. On elemental metals' clean boundaries this method missed its lab check, as in earlier studies, since real polycrystals resisted up to several times as much. The guests are an ordered array, relaxed from the lowest site that a dilute search found."}, {"for": ["Co"], "about": "The resistance leaves out the perfect crystals' ballistic one. We found no usable measurement of what a known amount of an impurity adds to a boundary's resistance. On elemental metals' clean boundaries this method missed its lab check, as in earlier studies, since real polycrystals resisted up to several times as much. The guests are an ordered array, relaxed from the lowest site that a dilute search found."}, {"for": ["Mn"], "about": "The resistance leaves out the perfect crystals' ballistic one. We found no usable measurement of what a known amount of an impurity adds to a boundary's resistance. On elemental metals' clean boundaries this method missed its lab check, as in earlier studies, since real polycrystals resisted up to several times as much. The guests are an ordered array, relaxed from the lowest site that a dilute search found."}], "members": [{"member": "Ag", "note": "The clean boundary has 0.255 fΩ m² in r²SCAN. In r²SCAN and PBEsol and LAK this cell or the clean one lacks the second, refined self-consistent run, so their difference is less sure.", "r²SCAN": 0.015, "PBEsol": 0.014, "LAK": 0.016}, {"member": "Al", "note": "The clean boundary has 0.255 fΩ m² in r²SCAN. In r²SCAN and PBEsol and LAK this cell or the clean one lacks the second, refined self-consistent run, so their difference is less sure.", "r²SCAN": 0.012, "PBEsol": 0.009, "LAK": 0.014}, {"member": "B", "note": "The clean boundary has 0.255 fΩ m² in r²SCAN. In r²SCAN and PBEsol and LAK this cell or the clean one lacks the second, refined self-consistent run, so their difference is less sure.", "r²SCAN": 0.001, "PBEsol": 0.0, "LAK": 0.004}, {"member": "C", "note": "The clean boundary has 0.255 fΩ m² in r²SCAN. In r²SCAN and PBEsol and LAK this cell or the clean one lacks the second, refined self-consistent run, so their difference is less sure.", "r²SCAN": 0.048, "PBEsol": 0.045, "LAK": 0.052}, {"member": "Cl", "note": "The clean boundary has 0.255 fΩ m² in r²SCAN. In r²SCAN and PBEsol and LAK this cell or the clean one lacks the second, refined self-consistent run, so their difference is less sure.", "r²SCAN": 0.122, "PBEsol": 0.117, "LAK": 0.125}, {"member": "Co", "PBEsol": 0.078, "LDA": 0.069}, {"member": "H", "note": "The clean boundary has 0.255 fΩ m² in r²SCAN. In r²SCAN and PBEsol and LAK this cell or the clean one lacks the second, refined self-consistent run, so their difference is less sure.", "r²SCAN": 0.015, "PBEsol": 0.012, "LAK": 0.017}, {"member": "Mg", "note": "The clean boundary has 0.255 fΩ m² in r²SCAN. In r²SCAN and PBEsol and LAK this cell or the clean one lacks the second, refined self-consistent run, so their difference is less sure.", "r²SCAN": -0.002, "PBEsol": -0.002, "LAK": -0.001}, {"member": "Mn", "r²SCAN": 0.02, "PBEsol": 0.035, "LDA": 0.041}, {"member": "N", "note": "The clean boundary has 0.255 fΩ m² in r²SCAN. In r²SCAN and PBEsol and LAK this cell or the clean one lacks the second, refined self-consistent run, so their difference is less sure.", "r²SCAN": 0.106, "PBEsol": 0.102, "LAK": 0.108}, {"member": "Ni", "note": "The clean boundary has 0.255 fΩ m² in r²SCAN. In r²SCAN the guest hardly binds to this boundary, if at all, so it wouldn't gather there. Its site lies 2.7 Å from the plane, inside a grain. In r²SCAN and PBEsol and LAK this cell or the clean one lacks the second, refined self-consistent run, so their difference is less sure.", "r²SCAN": 0.008, "PBEsol": 0.008, "LAK": 0.008}, {"member": "O", "note": "The clean boundary has 0.255 fΩ m² in r²SCAN. In r²SCAN and PBEsol and LAK this cell or the clean one lacks the second, refined self-consistent run, so their difference is less sure.", "r²SCAN": 0.108, "PBEsol": 0.106, "LAK": 0.108}, {"member": "P", "note": "The clean boundary has 0.255 fΩ m² in r²SCAN. In r²SCAN and PBEsol and LAK this cell or the clean one lacks the second, refined self-consistent run, so their difference is less sure.", "r²SCAN": 0.044, "PBEsol": 0.039, "LAK": 0.047}, {"member": "Ru", "note": "The clean boundary has 0.255 fΩ m² in r²SCAN. In r²SCAN and PBEsol and LAK this cell or the clean one lacks the second, refined self-consistent run, so their difference is less sure.", "r²SCAN": 0.129, "PBEsol": 0.128, "LAK": 0.128}, {"member": "S", "note": "The clean boundary has 0.255 fΩ m² in r²SCAN. In r²SCAN and PBEsol and LAK this cell or the clean one lacks the second, refined self-consistent run, so their difference is less sure.", "r²SCAN": 0.093, "PBEsol": 0.088, "LAK": 0.096}, {"member": "Si", "note": "The clean boundary has 0.255 fΩ m² in r²SCAN. In r²SCAN and PBEsol and LAK this cell or the clean one lacks the second, refined self-consistent run, so their difference is less sure.", "r²SCAN": 0.005, "PBEsol": 0.002, "LAK": 0.008}, {"member": "Ta", "note": "The clean boundary has 0.255 fΩ m² in r²SCAN. In r²SCAN and PBEsol and LAK this cell or the clean one lacks the second, refined self-consistent run, so their difference is less sure.", "r²SCAN": 0.194, "PBEsol": 0.192, "LAK": 0.193}, {"member": "Ti", "note": "The clean boundary has 0.255 fΩ m² in r²SCAN. In r²SCAN and PBEsol and LAK this cell or the clean one lacks the second, refined self-consistent run, so their difference is less sure.", "r²SCAN": 0.136, "PBEsol": 0.136, "LAK": 0.137}, {"member": "W", "note": "The clean boundary has 0.255 fΩ m² in r²SCAN. In r²SCAN and PBEsol and LAK this cell or the clean one lacks the second, refined self-consistent run, so their difference is less sure.", "r²SCAN": 0.282, "PBEsol": 0.28, "LAK": 0.284}, {"member": "Zn", "note": "The clean boundary has 0.255 fΩ m² in r²SCAN. In r²SCAN and PBEsol and LAK this cell or the clean one lacks the second, refined self-consistent run, so their difference is less sure.", "r²SCAN": 0.0, "PBEsol": 0.0, "LAK": 0.001}], "agreement": {"margin": 0.0076, "r²SCAN against PBEsol": {"on_each_member's_sign": {"agree": 15, "disagree": 0, "too_close_to_tell": 4}, "on_each_pair's_order": {"agree": 149, "disagree": 0, "too_close_to_tell": 22}, "mean_difference": 0.00132, "mean_absolute_difference_as_percent_of_the_mean_size": 4.2, "mean_absolute_difference_in_changes_between_members_as_percent_of_their_mean_size": 4.4}, "LAK against PBEsol": {"on_each_member's_sign": {"agree": 14, "disagree": 0, "too_close_to_tell": 4}, "on_each_pair's_order": {"agree": 134, "disagree": 0, "too_close_to_tell": 19}, "mean_difference": 0.00383, "mean_absolute_difference_as_percent_of_the_mean_size": 5.4, "mean_absolute_difference_in_changes_between_members_as_percent_of_their_mean_size": 3.9}, "LDA against PBEsol": {"on_each_member's_sign": {"agree": 2, "disagree": 0}, "on_each_pair's_order": {"agree": 1, "disagree": 0}, "mean_difference": -0.0015, "mean_absolute_difference_as_percent_of_the_mean_size": 13.3, "mean_absolute_difference_in_changes_between_members_as_percent_of_their_mean_size": 34.9}}}, {"quantity": "the added specific resistance at 3.59 guests per nm², in fΩ m²", "methods_and_checks": [{"for": ["Ag", "Al", "B", "C", "Cl", "H", "Mg", "N", "Ni", "O", "P", "Ru", "S", "Si", "Ta", "Ti", "W", "Zn"], "about": "Landauer transmission from plane-wave DFT, in r²SCAN, PBEsol and LAK (the meta-GGA of Lebeda, Aschebrock and Kümmel), across one flat, ordered boundary that r²SCAN relaxed from potentials' proposals. The resistance leaves out the perfect crystals' ballistic one. We found no usable measurement of what a known amount of an impurity adds to a boundary's resistance. On elemental metals' clean boundaries this method missed its lab check, as in earlier studies, since real polycrystals resisted up to several times as much. The guests are an ordered array, relaxed from the lowest site that a dilute search found."}, {"for": ["Co", "Mn"], "about": "The resistance leaves out the perfect crystals' ballistic one. We found no usable measurement of what a known amount of an impurity adds to a boundary's resistance. On elemental metals' clean boundaries this method missed its lab check, as in earlier studies, since real polycrystals resisted up to several times as much. The guests are an ordered array, relaxed from the lowest site that a dilute search found."}], "members": [{"member": "Ag", "note": "The clean boundary has 0.255 fΩ m² in r²SCAN. In r²SCAN and PBEsol and LAK this cell or the clean one lacks the second, refined self-consistent run, so their difference is less sure.", "r²SCAN": 0.058, "PBEsol": 0.054, "LAK": 0.063}, {"member": "Al", "note": "The clean boundary has 0.255 fΩ m² in r²SCAN. In r²SCAN and PBEsol and LAK this cell or the clean one lacks the second, refined self-consistent run, so their difference is less sure.", "r²SCAN": 0.081, "PBEsol": 0.074, "LAK": 0.091}, {"member": "B", "note": "The clean boundary has 0.255 fΩ m² in r²SCAN. In r²SCAN and PBEsol and LAK this cell or the clean one lacks the second, refined self-consistent run, so their difference is less sure.", "r²SCAN": 0.042, "PBEsol": 0.038, "LAK": 0.047}, {"member": "C", "note": "The clean boundary has 0.255 fΩ m² in r²SCAN. In r²SCAN and PBEsol and LAK this cell or the clean one lacks the second, refined self-consistent run, so their difference is less sure.", "r²SCAN": 0.144, "PBEsol": 0.135, "LAK": 0.153}, {"member": "Cl", "note": "The clean boundary has 0.255 fΩ m² in r²SCAN. From its start at the searched site the grains slid by 0.9 Å, and neighbours' distances changed by up to 1.1 Å. So the boundary has changed its form, and the added resistance includes that. In r²SCAN and PBEsol and LAK this cell or the clean one lacks the second, refined self-consistent run, so their difference is less sure.", "r²SCAN": 0.31, "PBEsol": 0.286, "LAK": 0.325}, {"member": "Co", "r²SCAN": 0.107, "PBEsol": 0.161, "LDA": 0.154}, {"member": "H", "note": "The clean boundary has 0.255 fΩ m² in r²SCAN. In r²SCAN and PBEsol and LAK this cell or the clean one lacks the second, refined self-consistent run, so their difference is less sure.", "r²SCAN": 0.088, "PBEsol": 0.075, "LAK": 0.098}, {"member": "Mg", "note": "The clean boundary has 0.255 fΩ m² in r²SCAN. In r²SCAN and PBEsol and LAK this cell or the clean one lacks the second, refined self-consistent run, so their difference is less sure.", "r²SCAN": -0.021, "PBEsol": -0.022, "LAK": -0.02}, {"member": "Mn", "r²SCAN": 0.093, "PBEsol": 0.13, "LDA": 0.144}, {"member": "N", "note": "The clean boundary has 0.255 fΩ m² in r²SCAN. In r²SCAN and PBEsol and LAK this cell or the clean one lacks the second, refined self-consistent run, so their difference is less sure.", "r²SCAN": 0.277, "PBEsol": 0.265, "LAK": 0.283}, {"member": "Ni", "note": "The clean boundary has 0.255 fΩ m² in r²SCAN. In r²SCAN the guest hardly binds to this boundary, if at all, so it wouldn't gather there. Its site lies 2.7 Å from the plane, inside a grain. In r²SCAN and PBEsol and LAK this cell or the clean one lacks the second, refined self-consistent run, so their difference is less sure.", "r²SCAN": 0.029, "PBEsol": 0.03, "LAK": 0.029}, {"member": "O", "note": "The clean boundary has 0.255 fΩ m² in r²SCAN. From its start at the searched site the grains slid by 1.3 Å, and neighbours' distances changed by up to 1.3 Å. So the boundary has changed its form, and the added resistance includes that. In r²SCAN and PBEsol and LAK this cell or the clean one lacks the second, refined self-consistent run, so their difference is less sure.", "r²SCAN": 0.152, "PBEsol": 0.144, "LAK": 0.151}, {"member": "P", "note": "The clean boundary has 0.255 fΩ m² in r²SCAN. In r²SCAN and PBEsol and LAK this cell or the clean one lacks the second, refined self-consistent run, so their difference is less sure.", "r²SCAN": 0.196, "PBEsol": 0.177, "LAK": 0.213}, {"member": "Ru", "note": "The clean boundary has 0.255 fΩ m² in r²SCAN. In r²SCAN and PBEsol and LAK this cell or the clean one lacks the second, refined self-consistent run, so their difference is less sure.", "r²SCAN": 0.275, "PBEsol": 0.271, "LAK": 0.275}, {"member": "S", "note": "The clean boundary has 0.255 fΩ m² in r²SCAN. From its start at the searched site the grains slid by 1.4 Å, and neighbours' distances changed by up to 1.2 Å. So the boundary has changed its form, and the added resistance includes that. In r²SCAN and PBEsol and LAK this cell or the clean one lacks the second, refined self-consistent run, so their difference is less sure.", "r²SCAN": 0.185, "PBEsol": 0.172, "LAK": 0.193}, {"member": "Si", "note": "The clean boundary has 0.255 fΩ m² in r²SCAN. In r²SCAN and PBEsol and LAK this cell or the clean one lacks the second, refined self-consistent run, so their difference is less sure.", "r²SCAN": 0.109, "PBEsol": 0.094, "LAK": 0.124}, {"member": "Ta", "note": "The clean boundary has 0.255 fΩ m² in r²SCAN. In r²SCAN and PBEsol and LAK this cell or the clean one lacks the second, refined self-consistent run, so their difference is less sure.", "r²SCAN": 0.342, "PBEsol": 0.342, "LAK": 0.341}, {"member": "Ti", "note": "The clean boundary has 0.255 fΩ m² in r²SCAN. In r²SCAN and PBEsol and LAK this cell or the clean one lacks the second, refined self-consistent run, so their difference is less sure.", "r²SCAN": 0.279, "PBEsol": 0.28, "LAK": 0.283}, {"member": "W", "note": "The clean boundary has 0.255 fΩ m² in r²SCAN. In r²SCAN and PBEsol and LAK this cell or the clean one lacks the second, refined self-consistent run, so their difference is less sure.", "r²SCAN": 0.465, "PBEsol": 0.465, "LAK": 0.465}, {"member": "Zn", "note": "The clean boundary has 0.255 fΩ m² in r²SCAN. In r²SCAN and PBEsol and LAK this cell or the clean one lacks the second, refined self-consistent run, so their difference is less sure.", "r²SCAN": 0.02, "PBEsol": 0.018, "LAK": 0.024}], "agreement": {"margin": 0.0076, "PBEsol against r²SCAN": {"on_each_member's_sign": {"agree": 20, "disagree": 0}, "on_each_pair's_order": {"agree": 178, "disagree": 3, "too_close_to_tell": 9}, "mean_difference": -0.0021, "mean_absolute_difference_as_percent_of_the_mean_size": 7.0, "mean_absolute_difference_in_changes_between_members_as_percent_of_their_mean_size": 11.6}, "LAK against r²SCAN": {"on_each_member's_sign": {"agree": 18, "disagree": 0}, "on_each_pair's_order": {"agree": 147, "disagree": 0, "too_close_to_tell": 6}, "mean_difference": 0.00594, "mean_absolute_difference_as_percent_of_the_mean_size": 3.6, "mean_absolute_difference_in_changes_between_members_as_percent_of_their_mean_size": 4.4}, "LDA against r²SCAN": {"on_each_member's_sign": {"agree": 2, "disagree": 0}, "on_each_pair's_order": {"agree": 1, "disagree": 0}, "mean_difference": 0.049, "mean_absolute_difference_as_percent_of_the_mean_size": 49.0, "mean_absolute_difference_in_changes_between_members_as_percent_of_their_mean_size": 28.6}}}]}